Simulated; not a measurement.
{"formula": "Ba2CuWO6", "space_group": "I4/mmm", "property": "phonon spectrum", "method": {"name": "harmonic phonons by finite displacements in r²SCAN", "program": "The DFT code for the forces and phonopy 4.13 for the interpolation, with our own scripts for the force constants and sums", "known_error": "In our tests of r²SCAN on magnetic insulators, mostly with a U, the highest optical frequency at Γ, without any longitudinal shift, was typically 1% from the measured one and at worst 35% (17 crystals), and the entropy, which lacks the spins' part, up to 22% too low (4)."}, "notes": ["The force constants are from frozen waves at 6 distinct wavevectors, on a superlattice that is at least 11 Å across.", "Its magnetic state has less symmetry than its space group, as has any distortion that comes with it, which can split modes, and where it makes two kinds of one named point, the softer is listed.", "The LO–TO splitting is from Born charges and ε∞ found by perturbation theory with PBEsol+U, on the crystal as relaxed in PBEsol+U, with a U of 7 eV on Cu and 6.2 eV on W, so the longitudinal modes and the highest frequency are less sure than the rest.", "The sums over the modes are given whether or not the crystal survives to each temperature, and leave out anharmonicity, thermal expansion and the spins' part.", "An instability between the calculated wavevectors could be missed, as could a weak one to a uniform strain.", "The Debye temperature is that of a Debye spectrum with the same mean frequency, and can lie far from the usual one, which rests on the sound waves.", "The dispersion's lines are in the reciprocal axes of the conventional cell, and run from Γ up to the wave that doubles the primitive cell. A point with * is interpolated, which is least sure for the lowest branches, and can make a real mode imaginary. At ζ = 0 the longitudinal modes have their shift for that direction. The moments make some equivalent directions unlike. Each line is only one of those, and its indices don't say which.", "Wavevectors q are in the reciprocal axes of the conventional cell.", "The values leave out spin–orbit coupling.", "The remaining notes are on the crystal's structure and ground state.", "A measured crystal that otherwise matches it is reported with a distortion to a lower symmetry, which the calculated one lacks.", "r²SCAN can choose the wrong magnetic order, or give one to a crystal that really has none."], "caution": "The crystal's structure or ground state is in some doubt; see the notes after the results.", "structure": {"cell": {"a": 5.543, "c": 8.779}, "sites": [["Ba", "4d", 0, 0.5, 0.25], ["Cu", "2a", 0, 0, 0], ["W", "2b", 0, 0, 0.5], ["O", "4e", 0, 0, 0.2821], ["O", "8h", 0.2536, 0.2536, 0]], "relaxed_in": "r²SCAN", "starting_structure": "a calculated one from the Materials Project"}, "values": {"has_imaginary_modes": false, "highest_frequency_cm-1": 819, "optical_frequencies_at_gamma_cm-1": [89, 98, 101, 101, 117, 125, 125, 141, 149, 149, 235, 235, 251, 274, 274, 290, 293, 323, 416, 416, 437, 555, 565, 582, 583, 583, 819], "frequencies_at_zone_boundary_cm-1": {"q = (1/2, 1/2, 0)": [65, 78, 87, 91, 92, 122, 135, 140, 141, 151, 157, 207, 223, 226, 266, 270, 277, 302, 349, 371, 376, 404, 436, 459, 550, 568, 569, 569, 725, 786], "q = (1/2, 0, 1/2)": [67, 74, 89, 91, 100, 108, 127, 141, 141, 168, 169, 177, 209, 228, 233, 251, 271, 294, 296, 351, 408, 411, 422, 452, 497, 535, 599, 623, 708, 806], "q = (0, 0, 1)": [78, 78, 84, 91, 91, 102, 105, 125, 125, 139, 157, 201, 201, 240, 240, 274, 287, 290, 320, 321, 399, 399, 415, 459, 557, 575, 575, 595, 690, 807]}, "dispersion_cm-1": {"(ζ, 0, 0)": {"ζ = 0": [0, 0, 0, 89, 98, 101, 101, 117, 125, 131, 141, 149, 149, 235, 251, 251, 274, 276, 290, 323, 416, 416, 416, 437, 555, 565, 582, 583, 700, 819], "ζ = 1/2*": [72, 74, 83, 86, 102, 123, 125, 131, 139, 168, 170, 175, 209, 227, 245, 252, 262, 288, 314, 346, 400, 409, 436, 442, 497, 562, 570, 623, 713, 806], "ζ = 1": [78, 78, 84, 91, 91, 102, 105, 125, 125, 139, 157, 201, 201, 240, 240, 274, 287, 290, 320, 321, 399, 399, 415, 459, 557, 575, 575, 595, 690, 807]}, "(ζ, ζ, 0)": {"ζ = 0": [0, 0, 0, 89, 98, 101, 101, 117, 125, 131, 141, 149, 149, 235, 250, 251, 274, 275, 291, 323, 416, 416, 416, 437, 555, 565, 582, 583, 700, 819], "ζ = 1/4*": [60, 65, 89, 99, 101, 108, 121, 123, 130, 150, 159, 174, 197, 217, 244, 260, 278, 287, 312, 334, 413, 421, 425, 438, 544, 557, 574, 578, 718, 808], "ζ = 1/2": [65, 78, 87, 91, 92, 122, 135, 140, 141, 151, 157, 207, 223, 226, 266, 270, 277, 302, 349, 371, 376, 404, 436, 459, 550, 568, 569, 569, 725, 786]}, "(0, 0, ζ)": {"ζ = 0": [0, 0, 0, 89, 98, 101, 101, 125, 125, 132, 149, 149, 190, 235, 235, 251, 274, 274, 290, 293, 416, 416, 422, 437, 555, 582, 583, 583, 683, 819], "ζ = 1/2*": [52, 52, 77, 91, 98, 102, 102, 127, 127, 132, 171, 171, 176, 239, 240, 263, 283, 285, 300, 302, 409, 409, 418, 448, 556, 579, 579, 587, 687, 814], "ζ = 1": [78, 78, 84, 91, 91, 102, 105, 125, 125, 139, 157, 201, 201, 240, 240, 274, 287, 290, 320, 321, 399, 399, 415, 459, 557, 575, 575, 595, 690, 807]}}, "density_of_states": {"bin_width_cm-1": 50, "percent_of_modes": [1, 14, 16, 10, 8, 11, 6, 3, 10, 1, 4, 7, 2, 0, 3, 1, 2]}, "mean_frequency_cm-1": 302, "mean_frequency_by_element_cm-1": {"Ba": 107, "Cu": 193, "W": 192, "O": 403}, "debye_temperature_of_the_mean_frequency_K": 579, "widest_gap_cm-1": 60, "branch_groups": [{"branches": 24, "range_cm-1": [0, 459], "kinetic_energy_percent": {"O": 51, "Ba": 25, "Cu": 12, "W": 12}}, {"branches": 4, "range_cm-1": [497, 623], "kinetic_energy_percent": {"O": 97}}, {"branches": 1, "range_cm-1": [683, 726], "kinetic_energy_percent": {"O": 96}}, {"branches": 1, "range_cm-1": [786, 819], "kinetic_energy_percent": {"O": 100}}], "zero_point_energy_meV_per_atom": 56.1, "vibrational_free_energy_meV_per_atom": {"50 K": 56, "100 K": 53, "200 K": 41, "298 K": 20, "600 K": -82, "1000 K": -275}, "vibrational_entropy_J_per_K_mol_atoms": {"50 K": 2.1, "100 K": 7.2, "200 K": 16.7, "298 K": 24.2, "600 K": 39.7, "1000 K": 52.0}, "isochoric_heat_capacity_J_per_K_mol_atoms": {"50 K": 4.6, "100 K": 10.4, "200 K": 17.1, "298 K": 20.3, "600 K": 23.5, "1000 K": 24.4}, "isochoric_specific_heat_at_298_K_J_per_g_K": 0.328, "mean_on_site_force_constant_N_per_m": {"Ba": 107, "Cu": 162, "W": 584, "O": 186}, "rms_displacement_along_one_axis_at_298_K_Å": {"Ba": 0.081, "Cu": 0.075, "W": 0.058, "O": 0.089}, "rms_displacement_along_one_axis_at_0_K_Å": {"Ba": 0.036, "Cu": 0.04, "W": 0.027, "O": 0.059}, "rms_displacement_by_axis_at_298_K_Å": {"Ba": {"c": 0.089, "perpendicular to c": 0.076}, "Cu": {"c": 0.097, "perpendicular to c": 0.062}, "W": {"c": 0.061, "perpendicular to c": 0.057}, "O": {"c": 0.096, "perpendicular to c": 0.086}}}, "measured": ["Measured on Ba2CuWO6 (I4/m): highest zone-centre phonon 836.5 cm⁻¹ (polycrystal, 295 K, Raman)."], "ground_state": {"method": "r²SCAN", "program": "dft", "energy_above_hull_meV_per_atom": 12, "magnetic_order": "antiferromagnetic"}, "notes_on_the_results": {"notes": ["The optical frequencies at Γ are without the shift of the longitudinal modes, which takes none above the highest.", "The zone's boundary is listed only where a wave doubles the cell. The softest mode there has 76% of its kinetic energy on Ba and 24% on W. Ba moves furthest.", "The forces are those of its calculated antiferromagnetic order at 0 K.", "The remaining notes are on the crystal's structure and ground state.", "Without a U, the gap in r²SCAN of a compound with moments on an open d shell can be several times too narrow."]}, "run_times": {"this_property": ["r²SCAN single point, 87 runs (spin-polarised): from 30 s (20 atoms, 96 k-points) to 1.8 min (40 atoms, 48 k-points) on 16 vCPUs (AMD EPYC), summing to 90 min.", "PBEsol+U single point, 4 runs (20 atoms, spin-polarised): from 9 s (24 k-points, light settings) to 19 s (32 k-points) on 4 vCPUs (AMD EPYC), summing to 57 s.", "PBEsol+U single point (20 atoms, 192 k-points, spin-polarised): 24 s on 16 vCPUs (AMD EPYC).", "PBEsol+U search for the lowest filling of the orbitals, 2 runs (20 atoms, 15 k-points, spin-polarised, light settings): 6 to 21 s each on 4 vCPUs (AMD EPYC).", "PBEsol+U relaxation (20 atoms, 32 k-points, spin-polarised, 6 steps): 10 s on 16 vCPUs (AMD EPYC).", "PBEsol+U single point with band energies, 2 runs (20 atoms, 192 k-points, spin-polarised): 20 s (bands at 29 k-points) and 27 s (bands at 98 k-points) on 16 vCPUs (AMD EPYC).", "PBEsol+U DFPT permittivity and Born charges with their ground state (20 atoms, 64 k-points, 400-point k-mesh for the field's response in a reduced basis, spin-polarised): 7.3 min on 32 vCPUs (AMD EPYC).", "phonopy, phonon spectrum and thermal properties from given force constants (10 atoms): 4 s on 4 vCPUs (Intel Xeon).", "phonopy, phonon density of states from given force constants (10 atoms): 2 s on 4 vCPUs (Intel Xeon).", "phonopy, phonon dispersion from given force constants (10 atoms): 1 s on 4 vCPUs (Intel Xeon).", "Together these used 28 vCPU-hours."]}}